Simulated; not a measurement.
{"formula": "Cu2GaBS4", "space_group": "I-4", "property": "electric field gradients and quadrupole couplings", "method": {"name": "r²SCAN", "program": "dft", "known_error": "In our tests on 74 crystals, 83 quadrupole couplings of various elements lay typically 10% from the measured ones, and within 25% four times in five, though small ones can be far off."}, "notes": ["The gradients are for atoms at rest. Vzz is the tensor's principal value of largest size. A coupling is the size of eQVzz/h, for the isotope's tabulated quadrupole moment Q (Stone, IAEA, INDC(NDS)-0833, 2021). A site's number counts its element's sites in the structure's order.", "The remaining notes are on the crystal's structure and ground state.", "r²SCAN puts Cu's and Ag's filled d levels too high, so such a compound's gap is typically 0.6 to 1.1 eV too narrow, and can close."], "caution": "Some of these results are doubtful; see the notes after them.", "values": {"sites": {"Cu1": {"Vzz_1e21_V_per_m2": -0.23, "asymmetry": 0.0, "Vzz_axis": "along c", "isotope": "63Cu", "quadrupole_coupling_size_MHz": 1.24, "highest_NQR_line_MHz": 0.621}, "Cu2": {"Vzz_1e21_V_per_m2": 4.26, "asymmetry": 0.0, "Vzz_axis": "along c", "isotope": "63Cu", "quadrupole_coupling_size_MHz": 22.6, "highest_NQR_line_MHz": 11.3}, "Ga": {"Vzz_1e21_V_per_m2": -1.55, "asymmetry": 0.0, "isotope": "69Ga", "quadrupole_coupling_size_MHz": 6.41, "highest_NQR_line_MHz": 3.2}, "B": {"Vzz_1e21_V_per_m2": 0.0}, "S": {"Vzz_1e21_V_per_m2": 9.39, "asymmetry": 0.91, "isotope": "33S", "quadrupole_coupling_size_MHz": 15.8, "highest_NQR_line_MHz": 8.91}}}, "structure": {"cell": {"a": 5.138, "c": 9.849}, "sites": [["Cu", "2a", 0, 0, 0], ["Cu", "2c", 0, 0.5, 0.25], ["Ga", "2b", 0, 0, 0.5], ["B", "2d", 0, 0.5, 0.75], ["S", "8g", 0.2184, 0.2778, 0.8627]], "relaxed_in": "r²SCAN", "starting_structure": "a calculated one from the Open Quantum Materials Database"}, "ground_state": {"method": "r²SCAN", "program": "dft", "energy_above_hull_meV_per_atom": 9, "magnetic_order": "none"}, "notes_on_the_results": {"notes": ["By Löwdin's projections, Cu1's d orbitals hold 9.80 electrons, and dxy + dx²−y² − (dxz + dyz)/2 − dz² is +0.01, with z along the axis of Vzz; Cu2's d orbitals hold 9.82 electrons, and dxy + dx²−y² − (dxz + dyz)/2 − dz² is −0.01, with z along the axis of Vzz. These counts move charge from anions to cations, so they compare only between sites with like neighbours, and to about 0.03 electron. A positive imbalance makes Vzz more positive, but uneven p orbitals, which aren't counted, often outweigh it.", "At B, Vzz is under 0.005 in size, and is counted as zero.", "Where the asymmetry is near 1, Vzz's sign and axis say little."]}, "run_times": {"this_property": ["r²SCAN single point with electric field gradients (8 atoms, 300 k-points): 5 s on 4 vCPUs (AMD EPYC).", "r²SCAN single point (8 atoms, 300 k-points): 7 s on 4 vCPUs (AMD EPYC).", "Together these used 48 vCPU-seconds."]}}